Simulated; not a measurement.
{"formula": "TaNbS4", "space_group": "Pm", "property": "band gap", "method": {"name": "HSE06, without phonons or spin–orbit coupling", "program": "dft", "known_error": "In our one test on a magnet of a 4d or 5d metal HSE06's gap was about 2 eV wider than the measured one, and in 44 magnetic insulators of 3d metals it missed by 0.7 eV on average."}, "notes": ["Whether the gap is direct is judged in the zone of the magnetic cell, which is twice as large as the crystal's primitive cell and folds its bands.", "Spin–orbit coupling, which is left out, may change this gap.", "An atomic sphere holds only a third to three quarters of a 4d or 5d ion's spin.", "The remaining notes are on the crystal's structure and ground state.", "r²SCAN+rVV10 can choose the wrong magnetic order, or give one to a crystal that really has none."], "caution": "Some of these results are doubtful; see the notes after them.", "values": {"band_gap_eV": 0.61, "gap_type": "indirect", "least_direct_gap_eV": 0.65, "band_gap_with_spin_orbit_eV": null, "sizes_of_the_largest_moments_within_atomic_spheres_μB": {"Nb": 0.54, "Ta": 0.12}}, "structure": {"cell": {"a": 5.774, "b": 3.332, "c": 6.441, "beta": 107.4}, "sites": [["Ta", "1a", 0, 0, 0], ["Nb", "1b", 0.5038, 0.5, 0], ["S", "1a", 0.587, 0, 0.7445], ["S", "1a", 0.7573, 0, 0.2547], ["S", "1b", 0.0841, 0.5, 0.7475], ["S", "1b", 0.2524, 0.5, 0.2518]], "relaxed_in": "r²SCAN+rVV10", "starting_structure": "a calculated one, made by putting other elements into a structure from the Materials Project or the Crystallography Open Database and relaxing it with the learned potential PET-OMat"}, "ground_state": {"method": "r²SCAN+rVV10", "program": "dft", "energy_above_hull_meV_per_atom": 0, "band_gap_eV": 0.2, "band_gap_with_spin_orbit_eV": 0.15, "magnetic_order": "antiferromagnetic"}, "notes_on_the_results": {"notes": ["HSE06 can hold up moments and open a false gap in a compound of a 4d or 5d metal that is really a metal, as many ruthenates and molybdates are.", "HSE06 with spin–orbit coupling isn't set up here for magnets. The change that the coupling makes in r²SCAN+rVV10 would leave a gap of 0.56 eV, but what it does to this partly filled shell there needn't hold in HSE06.", "The remaining notes are on the crystal's structure and ground state.", "Calculated moments can open a gap as narrow as this crystal's in one that is really a metal, as r²SCAN's do in TaSe₂, though a real gap may also be wider."]}, "run_times": {"this_property": ["HSE06 single point with band energies, 2 runs (12 atoms, 40 k-points, spin-polarised): 56 s (bands at 5 k-points) and 93 s (bands at 10 k-points) on 16 vCPUs (AMD EPYC).", "PBEsol+U single point (12 atoms, 15 k-points, spin-polarised): 6 s on 4 vCPUs (AMD EPYC).", "HSE06 single point (12 atoms, 40 k-points, spin-polarised): 2.9 min on 16 vCPUs (AMD EPYC).", "Together these used 87 vCPU-minutes."]}}